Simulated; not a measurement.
{"formula": "Y[B(OH)4](SO4)·2H2O", "space_group": "P-1", "property": "effective masses", "method": {"name": "r²SCAN+rVV10 without spin–orbit coupling or phonons, as the bare bands' conductivity masses, averaged over each edge's carriers at 300 K", "program": "The DFT code and BoltzTraP2 26.3.1", "known_error": "We have no test on bands as narrow as its holes', whose masses depend strongly on the functional, and whose real carriers often hop as small polarons, while in our tests the electrons' masses of 12 semiconductors were 8% off HSE06's."}, "notes": ["A carrier's mass is the harmonic mean over directions.", "The distance to the next band is the least at one k-point, among the states within 0.1 eV of the edge.", "Coordinates of k are in the reciprocal axes of the conventional cell.", "The remaining notes are on the crystal's structure and ground state.", "The gap in r²SCAN+rVV10 is typically 20 to 30% too narrow, by our tests."], "structure": {"cell": {"a": 5.919, "b": 6.806, "c": 9.979, "alpha": 80.08, "beta": 76.42, "gamma": 88.35}, "sites": [["Y", "2i", 0.0824, 0.3206, 0.2805], ["H", "2i", 0.1838, 0.8024, 0.1169], ["H", "2i", 0.2152, 0.7347, 0.9125], ["H", "2i", 0.2386, 0.4085, 0.962], ["H", "2i", 0.2659, 0.0034, 0.0191], ["H", "2i", 0.4165, 0.7181, 0.5203], ["H", "2i", 0.428, 0.2674, 0.0135], ["H", "2i", 0.4694, 0.6192, 0.2878], ["H", "2i", 0.5012, 0.0365, 0.302], ["B", "2i", 0.4139, 0.6628, 0.7307], ["S", "2i", 0.127, 0.2018, 0.6504], ["O", "2i", 0.016, 0.34, 0.7463], ["O", "2i", 0.0189, 0.0041, 0.7095], ["O", "2i", 0.0834, 0.2724, 0.5114], ["O", "2i", 0.2054, 0.638, 0.8508], ["O", "2i", 0.2633, 0.3018, 0.0375], ["O", "2i", 0.2877, 0.8604, 0.0279], ["O", "2i", 0.3112, 0.6743, 0.6108], ["O", "2i", 0.3797, 0.1934, 0.643], ["O", "2i", 0.4246, 0.5033, 0.2549], ["O", "2i", 0.441, 0.1671, 0.2713]], "relaxed_in": "r²SCAN+rVV10", "starting_structure": "a calculated one from the Open Quantum Materials Database"}, "values": {"electron_mass_mₑ": 0.6, "electron_masses_by_direction_mₑ": {"at 11° from [1−1−1]": 0.56, "at 17° from [1−11]": 0.6, "at 24° from [110]": 0.63}, "electron_mass_within_layers_mₑ": 0.61, "electron_density_of_states_mass_mₑ": 0.59, "effective_density_of_conduction_states_at_300_K_per_cm3": 1.1e+19, "conduction_bottom_at": "Γ", "distance_to_the_next_conduction_band_eV": 0.44, "hole_mass_mₑ": 6.7, "hole_masses_by_direction_mₑ": {"at 10° from [1−10]": 3.8, "at 19° from [110]": 6.4, "at 8° from the normal to the ab plane": 34}, "hole_mass_within_layers_mₑ": 4.8, "hole_density_of_states_mass_mₑ": 6.3, "effective_density_of_valence_states_at_300_K_per_cm3": 4e+20, "valence_top_at": "zone-boundary point k = (0.5, 0, 0)", "distance_to_the_next_valence_band_eV": 0.01}, "ground_state": {"method": "r²SCAN+rVV10", "program": "dft", "energy_above_hull_meV_per_atom": 0, "magnetic_order": "none"}, "run_times": {"this_property": ["r²SCAN+rVV10 single point with band energies, 5 runs (42 atoms, 24 k-points): from 21 s (bands at 74 k-points) to 63 s (bands at 320 k-points) on 16 vCPUs (Intel Xeon), summing to 3.0 min.", "BoltzTraP2, band interpolation and Boltzmann transport (42 atoms, 8 bands, 560 irreducible k-points): 7 s on 4 vCPUs (Intel Xeon).", "Together these used 48 vCPU-minutes."]}}